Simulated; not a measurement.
{"formula": "Y2MgPd2", "space_group": "Immm", "property": "electric field gradients and quadrupole couplings", "method": {"name": "r²SCAN", "program": "our DFT code", "known_error": "In our tests on 74 crystals, 83 quadrupole couplings of various elements lay typically 10% from the measured ones, and within 25% four times in five, though small ones can be far off."}, "notes": ["The gradients are for atoms at rest. Vzz is the tensor's principal value of largest size. A coupling is the size of eQVzz/h, for the isotope's tabulated quadrupole moment Q (Stone, IAEA, INDC(NDS)-0833, 2021).", "The gradient at Pd is what is left of large parts that cancel. In our repeats of gradients over 0.3 × 10²¹ V/m² that passed our other checks, our DFT code's and VASP's sizes differed by over a quarter at 3 of 36 sites of Pd and 12 of 55 of Pt."], "caution": "Some of these results are doubtful; see the notes after them.", "structure": {"cell": {"a": 4.462, "b": 5.869, "c": 8.356}, "sites": [["Y", "4i", 0, 0, 0.2965], ["Mg", "2b", 0, 0.5, 0.5], ["Pd", "4g", 0, 0.2684, 0]], "relaxed_in": "r²SCAN", "starting_structure": "a calculated one from the Alexandria database"}, "values": {"sites": {"Y": {"Vzz_1e21_V_per_m2": 2.28, "asymmetry": 0.45}, "Mg": {"Vzz_1e21_V_per_m2": 2.41, "asymmetry": 0.46, "Vzz_axis": "along c", "isotope": "25Mg", "quadrupole_coupling_size_MHz": 11.6, "highest_NQR_line_MHz": 3.34}, "Pd": {"Vzz_1e21_V_per_m2": 9.7, "asymmetry": 0.48, "isotope": "105Pd", "quadrupole_coupling_size_MHz": 155, "highest_NQR_line_MHz": 44.6}}}, "ground_state": {"method": "r²SCAN", "program": "our DFT code", "energy_above_hull_meV_per_atom": 36, "magnetic_order": "none"}, "notes_on_the_results": {"notes": ["At Y and Pd, a coarser mesh of k-points may change the gradient by up to a quarter, or by 0.04 × 10²¹ V/m² where it is small.", "The remaining notes are on the crystal's structure and ground state.", "Another structure of this formula, one from the Materials Project in space group P4/mbm, lies 34 meV per atom below the crystal."]}, "run_times": {"this_property": ["Our DFT code, r²SCAN single point with electric field gradients (5 atoms, 3,888 k-points): 19 s on 16 vCPUs (Intel Xeon).", "Our DFT code, r²SCAN single point with electric field gradients (5 atoms, 1,728 k-points): 32 s on 4 vCPUs (Intel Xeon).", "Together these used 7.2 vCPU-minutes."]}}